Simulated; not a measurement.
{"step": "N2H4* → 2 NH2*", "covered_by": "F*, 14 in the cell, or 12.8 a nm²", "face": "Ir(211)", "about": "Part of a network of reactions for the thermal atomic layer deposition of Ir on itself. The slab was cut from the crystal at rev-vdW-DF2's lattice (a = 3.859 Å), and is 8.5 Å thick, with its lowest 50% of atoms held. It has (111) terraces three atoms wide, between (100) steps. In rev-vdW-DF2's tests of this slab with Cl, CO and an adatom, a finer k-mesh than the energies' moved an energy of adsorption by up to 0.008 eV (0.4%), a wider cell (where the site was the same) by 0.009 eV (0.5%), and more held layers by 0.02 eV (1.2%), where the percentages are of those energies' mean size.", "method": "Plane-wave PAW DFT in our DFT code. rev-vdW-DF2 made the structures and vibrations, from starts that learned potentials proposed, and r²SCAN+rVV10, optB88-vdW and RPBE are single points on those structures. optB88-vdW is close kin to rev-vdW-DF2, so their agreement shows little. RPBE has no dispersion, so it binds large fragments too weakly, to the slab and to each other. A star marks what is adsorbed. Energies are electronic, with no zero-point energy unless they say so. PET-MAD ran with D3 dispersion. The slab is Ir72, with its lowest 36 atoms held, in a cell of 1.09 nm² by 22.5 Å, with a dipole correction. Its k-mesh is 2×2 shifted for structures and 3×3 shifted for energies, which are extrapolated from a Gaussian smearing of 0.2 eV. Each energy had a search for lower electronic states. rev-vdW-DF2's also tested for a magnet, and the other methods have spin only where it found one. In a bond or a structure the slab's atoms are marked (s) and the layer's (l), and z is from the slab's highest atom under the layer alone. Atoms count as bonded within 1.22 times the sum of their covalent radii plus 0.1 Å, and hollows of different stacking aren't told apart. Wavenumbers are with the slab held still, so by the reduced mass the stretch of a bond to one of its atoms is too low, by up to about half where that atom is much the lighter. The layer is held still too, so the stretch of a heavy atom's bond to one of its light atoms can be several times too low. The layer's copies are spectators, and whatever the equation names is added to them. Every structure has that same count, which stay whole on the slab but are arranged anew, and its energy is taken against the layer alone, as its own search arranged it, which needn't be the lowest way. What is added can squeeze the spectators into the rest of a small cell, which can cost more than on a wide face at this coverage. Only a metal atom that is added, bare or in a complex, may bond to spectators, and not if one of its ligands is their like. Any other bond to one counts as another species, and so as another step. Whether such a layer would form, or last at a process's temperature, isn't tested here. Each reactant and product is at its lowest found, in a cell of its own with the whole layer.", "the_layer_alone_in_rev-vdW-DF2": {"copies_by_their_bonds": {"F to 2 Ir": 8, "F to 1 Ir": 6}}, "search": "The learned potential PET-MAD began 18 scans and 40 guesses with the bonds half made, tried tops in 112 further arrangements of the spectators, and refined the lowest. DFT tried 3 of its lowest paths, and a lower one may exist. Moves between sites, of the spectators too, are taken to be faster than the step.", "known_errors": ["Against 15 barriers of small molecules on Ru, Rh, Ir and NiAl, derived from measurements (three are those of functionals that match molecular beams, one of them RPBE), the mean absolute error was 0.41 eV (46% of the mean size) in rev-vdW-DF2, 0.50 (55%) in r²SCAN+rVV10, 0.35 (39%) in optB88-vdW and 0.16 (18%) in RPBE. On average rev-vdW-DF2 put the 7 from the gas 0.56 eV (77%) too low, the 5 splittings on the surface 0.29 eV (31%) too low and the 3 recombinations 0.28 eV (22%) too high. In rev-vdW-DF2, 29 differences between them of over 0.2 eV (0.87 on average) were 58% off, and 86% had the right sign. So rev-vdW-DF2 missed our pass mark (0.2 eV and 25%, with differences under 50% off and 85% right in sign). RPBE met it. Trends between faces are barely tested. No measured case had a halogen, a precursor or a large ligand, or was on Mo or a silicide.", "That check is of clean faces. Among spectators only two values were checked, water's binding among O on Ru and CO's barrier to burning among O on Rh (with 0.44 of a layer, against the measured 0.5), and the mean absolute error was 0.18 eV (20% of the mean size) in rev-vdW-DF2, 0.33 (37%) in r²SCAN+rVV10, 0.18 (21%) in optB88-vdW and 0.27 (30%) in RPBE. These are too few for a pass.", "A lower arrangement may exist. A fragment that is no step's reactant has seldom had such a start.", "Of 161 random states and tops on covered faces, a search twice as long from another seed found one lower by over 0.1 eV for 29 (18%), by 1.12 eV at most, and only a higher one for 25. It found one for 1 of the 2 that had none.", "In 14 random cases with no spin in the narrower cells, VASP's r²SCAN+rVV10 gave the saddles' heights over their two ends within 0.008 eV of this program's on average (1.0% of their mean size), and 0.04 eV at worst."], "outcome": "The top is a saddle that was converged on DFT's forces, with a negative curvature along its mode. DFT relaxations from its two sides gave the structures before and after it. Those could stop at 0.05 eV/Å, so either may be a shelf and no true minimum.", "top_above_the_reactants_eV": {"covered": {"rev-vdW-DF2": 1.45, "r²SCAN+rVV10": 1.55, "optB88-vdW": 1.44, "RPBE": 1.53, "range": "0.11 eV, 7% of their mean size (0.11 eV without RPBE)"}, "clean": {"rev-vdW-DF2": 0.19, "r²SCAN+rVV10": 0.28, "optB88-vdW": 0.16, "RPBE": 0.14}}, "top_above_the_free_molecule_eV": {"covered": {"rev-vdW-DF2": -2.19, "r²SCAN+rVV10": -2.19, "optB88-vdW": -2.14, "RPBE": -0.89, "range": "1.30 eV, 70% of their mean size (0.05 eV without RPBE)", "signs": "agree"}, "clean": {"rev-vdW-DF2": -1.89, "r²SCAN+rVV10": -2.06, "optB88-vdW": -1.86, "RPBE": -1.09}}, "top_above_the_products_eV": {"covered": {"rev-vdW-DF2": 1.43, "r²SCAN+rVV10": 2.0, "optB88-vdW": 1.43, "RPBE": 1.19, "range": "0.81 eV, 54% of their mean size (0.57 eV without RPBE)"}, "clean": {"rev-vdW-DF2": 2.61, "r²SCAN+rVV10": 2.84, "optB88-vdW": 2.6, "RPBE": 2.59}}, "reaction_energy_eV": {"covered": {"rev-vdW-DF2": 0.02, "r²SCAN+rVV10": -0.45, "optB88-vdW": 0.01, "RPBE": 0.34, "range": "0.79 eV, 385% of their mean size (0.47 eV without RPBE)", "signs": "differ, but only by RPBE's"}, "clean": {"rev-vdW-DF2": -2.42, "r²SCAN+rVV10": -2.56, "optB88-vdW": -2.44, "RPBE": -2.45}}, "rise_of_the_top_from_the_clean_face_eV": {"rev-vdW-DF2": -0.31, "r²SCAN+rVV10": -0.12, "optB88-vdW": -0.28, "RPBE": 0.21, "range": "0.52 eV, 226% of their mean size (0.19 eV without RPBE)", "signs": "differ, but only by RPBE's"}, "rates": {"about": "By transition-state theory, at kT/h over the highest in free energy of the top and the two sides, with no tunnelling, diffusion or count of equivalent paths. Where two fragments meet, a constant is per site, and is to be multiplied by both coverages. The adsorbate's atoms vibrate harmonically on a rigid slab, with imaginary modes and those under 50 cm⁻¹ raised to that, which understates the entropy of what is loosely bound. They leave out the layer's own vibrations and the entropy of its arrangements.", "°C": [200, 300, 400], "forward": {"rev-vdW-DF2_zero_point_change_to_the_top_eV": -0.17, "rev-vdW-DF2_prefactor_over_the_top_at_300_°C_per_s": "1.8e+13", "log10_rate_constant_per_s": {"rev-vdW-DF2": [-0.5, 2.0, 3.8], "r²SCAN+rVV10": [-1.6, 1.1, 3.0], "optB88-vdW": [-0.4, 2.1, 3.9], "RPBE": [-1.4, 1.3, 3.2], "range": [1.2, 1.0, 0.9], "range_without_RPBE": [1.2, 1.0, 0.9]}}, "backward": {"rev-vdW-DF2_zero_point_change_to_the_top_eV": -0.09, "rev-vdW-DF2_prefactor_over_the_top_at_300_°C_per_s": "2.0e+13", "log10_rate_constant_per_s": {"rev-vdW-DF2": [-1.1, 1.5, 3.4], "r²SCAN+rVV10": [-7.2, -3.6, -1.0], "optB88-vdW": [-1.2, 1.5, 3.3], "RPBE": [1.4, 3.6, 5.1], "range": [8.6, 7.2, 6.1], "range_without_RPBE": [6.1, 5.1, 4.4]}}, "from_the_gas": {"about": "Of an ideal gas that is trapped at every collision, and then either leaves or takes this step, on 15 sites a nm². It assumes a free way to where the path begins, which may be a ready hole in the layer, so the real chance may be orders of magnitude lower.", "collisions_per_site_and_s_at_10_Pa": [14000.0, 13000.0, 12000.0], "log10_chance_per_collision_if_the_way_in_is_free": {"rev-vdW-DF2": [0.0, 0.0, 0.0], "r²SCAN+rVV10": [0.0, 0.0, 0.0], "optB88-vdW": [0.0, 0.0, 0.0], "RPBE": [0.0, 0.0, 0.0], "range": [0.0, 0.0, 0.0], "range_without_RPBE": [0.0, 0.0, 0.0]}}}, "in_rev-vdW-DF2": {"apart": {"N2H4*": "N to 1 Ir (×2)", "NH2*": "N to 2 Ir"}, "along_the_path": {"before": {"eV_against_the_top_on_the_structures_mesh": -1.4, "parting_N1–N4_Å": 1.47, "bonded": "N to 1 Ir (×2)"}, "top": {"eV_against_the_top_on_the_structures_mesh": 0.0, "parting_N1–N4_Å": 3.08, "bonded": "N to 1 Ir (×2)"}, "after": {"eV_against_the_top_on_the_structures_mesh": -0.39, "parting_N1–N4_Å": 3.48, "bonded": "N to 1 Ir; N to 2 Ir"}}, "at_the_top": {"bonds_to_the_slab_Å": {"N1–Ir(s)": [1.91], "N4–Ir(s)": [1.93]}, "own_bonds_Å": {"N1–H2": 1.03, "N1–H3": 1.03, "N4–H5": 1.03, "N4–H6": 1.04}, "bader_charge_e": 0.08, "bader_charges_e": {"N1": -0.86, "H2": 0.47, "H3": 0.46, "N4": -0.93, "H5": 0.46, "H6": 0.49}, "work_function_eV": {"the_layer_alone": 7.7, "with_it": 7.58}, "wavenumbers_cm-1": "133i 222 273 301 320 531 598 609 668 718 869 894 1457 1479 3138 3243 3315 3380", "to_the_nearest_spectators_Å": ["H6–F(l) 1.73", "H3–F(l) 1.90", "H5–F(l) 1.94"], "structure_Å": "N1 0.00 0.00 1.14; H2 0.48 -0.81 1.55; H3 -0.20 0.77 1.80; N4 -2.73 1.37 0.77; H5 -2.61 0.42 1.15; H6 -3.35 2.00 1.31; Ir(s) 0.28 0.39 -0.70; Ir(s) -1.82 2.08 -0.78; F(l) -4.30 3.43 1.04; F(l) 0.31 2.61 1.83; F(l) -2.89 -1.45 1.59"}}, "doubts": ["The barrier to getting through the layer from the gas has no estimate here, and may be what limits this step."], "run_times": ["a search for a fragment's layers with the learned potential PET-MAD (98 atoms): 3,313 s on 16 vCPUs (AMD EPYC).", "anneals by molecular dynamics, and relaxations with a learned potential, and not DFT (86 atoms): 99 s on one shared H100.", "relaxations with a learned potential, and not DFT (86 atoms): 2 s on one shared H100.", "rev-vdW-DF2 relaxation of a slab in our DFT code, 5 runs (86 atoms): 66 to 253 s each on 16 vCPUs (AMD EPYC, Intel Xeon).", "rev-vdW-DF2 single point on a slab in our DFT code, with a search for lower electronic states, 4 runs (86 to 92 atoms): 24 to 608 s each on 16 vCPUs (AMD EPYC, Intel Xeon).", "a search for a fragment's poses with the learned potential PET-MAD (78 atoms): 273 s on 16 vCPUs (Intel Xeon).", "a search for a step's saddles with the learned potential PET-MAD, 2 runs (78 to 92 atoms): 1,132 to 1,931 s each on 16 vCPUs (AMD EPYC, Intel Xeon).", "a search for a fragment's poses among spectators with the learned potential PET-MAD (92 atoms): 453 s on 16 vCPUs (Intel Xeon).", "rev-vdW-DF2 search for a saddle and its ends in our DFT code, with the learned potential PET-MAD choosing the steps (92 atoms): 1,360 s on 16 vCPUs (AMD EPYC).", "r²SCAN+rVV10 single point on a slab in our DFT code, with a search for lower electronic states, 2 runs (86 to 92 atoms): 366 to 496 s each on 16 vCPUs (Intel Xeon).", "optB88-vdW single point on a slab in our DFT code, with a search for lower electronic states, 2 runs (86 to 92 atoms): 55 s each on 16 vCPUs (AMD EPYC).", "RPBE single point on a slab in our DFT code, with a search for lower electronic states, 2 runs (86 to 92 atoms): 40 to 57 s each on 16 vCPUs (AMD EPYC).", "rev-vdW-DF2 force constants of an adsorbate by finite differences in our DFT code (92 atoms): 516 s on 16 vCPUs (AMD EPYC)."]}